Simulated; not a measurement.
{"formula": "BaGeTeO6", "space_group": "P312", "property": "large polarons", "method": {"name": "r²SCAN, by Fröhlich's model and Feynman's solution of it, from the band masses, the Born charges and the vibrations at Γ", "program": "dft", "known_error": "In our tests on six simple semiconductors and halides, the electrons' coupling lay within 20% of the value that follows from measurements in five (listed by Devreese, arXiv:cond-mat/0004497) and was half of it in CuCl (whose measured phonon we took from memory), and holes, edges of d or f bands and compounds of Pb, Bi or Po weren't tested."}, "notes": ["Spin–orbit coupling is left out. Where an edge is made of the levels of Te, other than s levels, it can change that carrier's mass severalfold, and the other values change with the mass.", "Masses are in electron masses, at the polar phonons' energy from each band edge, and α is the Fröhlich coupling. The model leaves out short-range forces, which can trap a carrier whatever its α.", "Here k is in the reciprocal vectors of the cell that is given.", "The remaining notes are on the crystal's structure and ground state.", "The gap in r²SCAN is typically 20 to 30% too narrow, by our tests."], "values": {"electron_frohlich_coupling": 2.5, "electron_polaron_binding_meV": 134, "electron_polaron_mass_m_e": 0.84, "hole_frohlich_coupling": 8.33, "hole_polaron_binding_meV": null, "hole_polaron_mass_m_e": null, "mean_longitudinal_polar_phonon_meV": 52}, "structure": {"cell": {"a": 5.11, "c": 5.848}, "sites": [["Ba", "1a", 0, 0, 0], ["Ge", "1d", "1/3", "2/3", 0.5], ["Te", "1f", "2/3", "1/3", 0.5], ["O", "6l", 0.0039, 0.3885, 0.6856]], "relaxed_in": "r²SCAN", "starting_structure": "a calculated one, made by putting other elements into a structure from the Materials Project or the Crystallography Open Database and relaxing it with the learned potential PET-OMat"}, "ground_state": {"method": "r²SCAN", "program": "dft", "energy_above_hull_meV_per_atom": 0, "magnetic_order": "none"}, "notes_on_the_results": {"notes": ["ε∞ is 3.24 and ε₀ is 9.69, and 1/ε∞ − 1/ε₀, as a mean over directions, is 0.205. The longitudinal polar modes that screen most lie between 17 and 91 meV. One mean stands for them only roughly.", "Electrons, at Γ: the conductivity mass is 0.51, and α uses ⟨√m⟩² = 0.50. Summed over the polar modes, α is 2.50, and with a mean phonon of 52 meV the length √(ħ/2mω) is 12.1 Å. The polaron is bound by 134 meV, and its mass is 0.84.", "Holes, at a point near k = (0.21, 0.04, 0.05): the conductivity mass is 4.0, and α uses ⟨√m⟩² = 5.6. Summed over the polar modes, α is 8.33, and with a mean phonon of 52 meV the length √(ħ/2mω) is 3.6 Å. The polaron is bound by 535 meV, and its mass is 310. With the band's anisotropy, the coupling adds to the polaron's mass, to first order, as α = 11.41 would in a round band. By direction and band, the masses run from about 1.7 to 21 or more, so one mass stands for them only roughly. The polaron's binding and mass count as no value, since so strongly coupled a carrier may well trap itself and hop, which a large polaron's model doesn't describe.", "Each band within 0.12 eV of an edge is calculated out to 0.4 Å⁻¹ from it, and interpolated smoothly between the calculated directions. The conductivity mass is from the carriers' mean squared speed in those bands, by Boltzmann's weights. Their kT is set to two fifths of the phonons' energy, so that a parabolic band's current would be carried at that energy.", "For the coupling and the range of masses, a band is taken as a parabola in each direction, which understates α and the polaron's mass where it flattens further out. Where it doesn't reach the phonons' energy, the parabola is fitted where it comes nearest to that, and is rough. In the coupling, a split-off band counts by its Boltzmann factor at 300 K, or is left out if it's over 0.04 eV away and flat in some direction. A polaron's mass is the conductivity mass times the factor that Feynman's whole solution gives for the ellipsoid that best fits its band."]}, "run_times": {"this_property": ["r²SCAN DFPT Γ-point phonons, permittivity and Born charges with their ground state (9 atoms, 81 k-points, further k-points of its own for the field's response): 20 s on 16 vCPUs (AMD EPYC).", "r²SCAN single point with band energies, 2 runs (9 atoms, 81 k-points): 6 s (bands at 1 k-point) and 9 s (bands at 56 k-points) on 4 vCPUs (AMD EPYC).", "r²SCAN single point with band energies (9 atoms, 81 k-points, bands at 393 k-points): 9 s on 16 vCPUs (AMD EPYC).", "Together these used 8.7 vCPU-minutes."]}}